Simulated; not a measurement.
{"formula": "KBaGdMo3O12", "space_group": "C2", "property": "magnetic ground state among collinear orders", "method": {"name": "r²SCAN", "program": "dft", "known_error": "On compounds whose moments are Gd's in our tests, it told rightly whether a magnet has a net moment or is an antiferromagnet in 74 of 88, and gave a net moment to 14 of the 68 antiferromagnets. Its competing phases and elements may have used any of our builds. Put on one zero, their energies agreed within 0.13 meV per atom in nine of ten, but about one magnetic run in fifty ended in another state."}, "notes": ["The moments are spins alone, and a site's is that within a sphere whose radius is about 0.4 of its atom's shortest bond.", "A label such as Gd1 counts that element's sites, in the structure's order.", "In a wide-gap oxide of Ti, V, Nb, Ta, Mo or W, the gap in r²SCAN is typically 0 to 15% below the measured edge of absorption, by our tests."], "caution": "Some of these results are doubtful; see the notes after them.", "structure": {"cell": {"a": 17.483, "b": 12.17, "c": 5.333, "beta": 106.06}, "sites": [["K", "4c", 0.1643, -0.0018, 0.168], ["Ba", "4c", 0.1669, 0.249, 0.6758], ["Gd", "2a", 0, 0.7498, 0], ["Gd", "2b", 0, 0.51, 0.5], ["Mo", "2a", 0, 0.2774, 0], ["Mo", "2b", 0, 0.98, 0.5], ["Mo", "4c", 0.1566, 0.7368, 0.6486], ["Mo", "4c", 0.1558, 0.5154, 0.1503], ["O", "4c", 0.0407, 0.356, 0.7823], ["O", "4c", 0.0401, 0.8977, 0.2883], ["O", "4c", 0.076, 0.6644, 0.4051], ["O", "4c", 0.0759, 0.5871, 0.9071], ["O", "4c", 0.0769, 0.0648, 0.6795], ["O", "4c", 0.0781, 0.1949, 0.178], ["O", "4c", 0.11, 0.4366, 0.3527], ["O", "4c", 0.1107, 0.8135, 0.8499], ["O", "4c", 0.205, 0.4258, 0.9949], ["O", "4c", 0.2074, 0.8246, 0.4931], ["O", "4c", 0.2271, 0.5964, 0.3661], ["O", "4c", 0.2288, 0.6575, 0.8679]], "relaxed_in": "r²SCAN", "starting_structure": "a calculated one from the Materials Project"}, "values": {"magnetic_order": "ferrimagnetic", "kind_of_order_is_decided_in_this_method": false, "net_moment_μB_per_formula_unit": 0.0, "site_moments_μB": {"Gd1": 6.88, "Gd2": -6.89}, "list_of_orders": [{"order": "the ground state's order (spins opposed in all of the Gd1–Gd2 pairs at 3.95 Å and all at 8.98 Å)", "energy_meV_per_magnetic_atom": -0.2}, {"order": "spins opposed in all of the Gd1–Gd2 pairs at 3.95 Å and half at 8.98 Å", "energy_meV_per_magnetic_atom": -0.2}, {"order": "spins opposed in all of the Gd1–Gd2 pairs at 3.95 Å and none at 8.98 Å", "energy_meV_per_magnetic_atom": -0.2}, {"order": "spins opposed in half of the Gd1–Gd2 pairs at 3.95 Å and all at 8.98 Å", "energy_meV_per_magnetic_atom": -0.1}, {"order": "parallel spins", "energy_meV_per_magnetic_atom": 0}]}, "ground_state": {"method": "r²SCAN", "program": "dft", "energy_above_hull_meV_per_atom": 0}, "notes_on_the_results": {"notes": ["By their coarse meshes of k-points, the list's energies can be several meV off.", "The lowest orders that were compared lie within 1 meV per magnetic atom of each other, so in this method the crystal would order only below about 10 K, if at all, unless other pairs of spins couple more strongly.", "The magnetic order is undecided, since the lowest states are too close to rank with confidence. One of them has a net moment of 3.5 μB per formula unit, and the values are for another. Its opposed Gd moments are equal, as in an antiferromagnet, and it counts as ferrimagnetic only because no symmetry relates their sites. Spins are opposed in all of the Gd1–Gd2 pairs at 3.95 Å and in none of the Gd1–Gd1 pairs at 5.33 Å.", "This is the lowest state found from ten collinear starts. The list's distances and energies, per Gd, are from rougher runs with fewer k-points, on the structure relaxed from parallel spins. With the full k-points, and relaxed only where that promised a gain, this state lies 0.2 meV per Gd below parallel spins. Relaxing this order promised next to no gain, so its structure is the one to which the parallel start relaxed. The list leaves out further states, from −0.1 up."]}}